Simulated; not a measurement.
{"formula": "EuCu(SeO3)2", "space_group": "C2/c", "property": "plasma frequency and Fermi velocity", "method": {"name": "r²SCAN+U (U = 3 eV on Cu)", "program": "The DFT code and BoltzTraP2 26.3.1", "known_error": "In our tests on 28 metals, its plasma frequencies missed the measured ones by 13% in the median and were mostly too high, most of all in the magnets Fe and FeSn, at 1.7 and 2.6 times the measured."}, "notes": ["BoltzTraP2 interpolated the bands from 516 irreducible k-points. The sums over the Fermi surface are at 300 K, without spin–orbit coupling. The plasma frequency is Drude's, unscreened. All electrons are taken to have one mean free path λ, which isn't calculated. Correlations that make electrons heavier are left out.", "These figures depend on the U, and this method can leave a real Mott insulator metallic.", "These are the figures of the magnetic order that is given, and can change much with that order.", "The remaining notes are on the crystal's structure and ground state.", "r²SCAN can make the volume of a compound of divalent Eu 5% too small.", "r²SCAN+U can choose the wrong magnetic order, or give one to a crystal that really has none."], "caution": "Some of these results are doubtful; see the notes after them.", "values": {"plasma_frequency_eV": 0.55, "rms_fermi_velocity_1e5_m_per_s": 0.44, "resistivity_times_mean_free_path_1e-16_ohm_m2": 92.2, "lowest_plasma_frequency_eV": 0.18, "highest_plasma_frequency_eV": 0.86, "resistivity_times_mean_free_path_along_best_axis_1e-16_ohm_m2": 42.2, "resistivity_times_mean_free_path_along_worst_axis_1e-16_ohm_m2": 519, "spin_polarisation_of_current_percent": 100}, "structure": {"cell": {"a": 7.844, "b": 5.237, "c": 14.435, "beta": 91.84}, "sites": [["Eu", "4e", 0, 0.0677, 0.25], ["Cu", "4a", 0, 0, 0], ["Se", "8f", 0.1471, 0.5011, 0.4033], ["O", "8f", 0.05, 0.2092, 0.8877], ["O", "8f", 0.024, 0.2968, 0.0908], ["O", "8f", 0.2058, 0.4312, 0.2946]], "relaxed_in": "r²SCAN+U (U = 3 eV on Cu)", "starting_structure": "a calculated one from the Open Quantum Materials Database"}, "ground_state": {"method": "r²SCAN+U", "program": "dft", "energy_above_hull_meV_per_atom": 1, "magnetic_order": "ferrimagnetic", "kind_of_order_is_decided_in_this_method": false}, "notes_on_the_results": {"notes": ["The plasma frequency is 0.86 eV along b, 0.37 at 17° from c and 0.18 at 17° from the normal to the bc plane, with a root mean square of 0.55.", "The resistivity times λ is 42.2 × 10⁻¹⁶ Ω m² along b, 144 at 12° from c and 519 at 12° from the normal to the bc plane, with a harmonic mean of 92.2.", "The mean plasma frequency is 0.55 eV for the majority spin and 0.00 eV for the minority spin, which add in squares. In these sums the two spins have 0.88 and 0.00 states per eV and atom. With one relaxation time, the current's spin polarisation is 100%, in favour of the majority spin.", "A plasma frequency under 0.2 eV may be mostly the k-mesh's noise.", "r²SCAN+U puts europium's filled 4f states too high, so the real crystal may be a semiconductor, with no Fermi surface.", "The remaining notes are on the crystal's structure and ground state.", "The magnetic order is undecided, since the lowest states are too close to rank with confidence.", "r²SCAN puts europium's filled 4f states too high, which often closes a gap, and then makes its magnetic order unreliable. In that functional the crystal's electrons nearly fill whole bands, so the real one may well be a semiconductor."]}, "run_times": {"this_property": ["r²SCAN+U single point with band energies, 5 runs (20 atoms, 384 k-points, spin-polarised): from 72 s (bands at 73 k-points) to 2.4 min (bands at 320 k-points) on 16 vCPUs (Intel Xeon), summing to 9.4 min.", "BoltzTraP2, band interpolation and Boltzmann transport, 3 runs (20 atoms, 10 bands): from 4 s (73 irreducible k-points) to 5 s (516 irreducible k-points) on 4 vCPUs (AMD EPYC), summing to 13 s.", "Together these used 2.5 vCPU-hours."]}}